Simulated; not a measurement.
{"fragment": "HBr", "formula": "HBr", "face": "Mo₅Si₃(110)", "about": "Part of a network of reactions for the thermal atomic layer deposition of Mo5Si3 on itself. The slab was cut from the crystal at rev-vdW-DF2's lattice (a = 9.661, c = 4.905 Å), and is 6.8 Å thick, with its lowest 39% of atoms held and Si outermost. In rev-vdW-DF2 it had the lowest surface energy of 18 endings of 3 low-index faces that aren't polar, each in its smallest cell, at chemical potentials midway between those of the film's equilibria with its two neighbouring solids. In rev-vdW-DF2's tests of this slab with Cl, CO and an adatom, a finer k-mesh than the energies' moved an energy of adsorption by up to 0.01 eV (0.7%), a wider cell (where the site was the same) by 0.010 eV (0.5%), and more held layers by 0.11 eV (5.8%), where the percentages are of those energies' mean size.", "method": "Plane-wave PAW DFT. rev-vdW-DF2 made the structures and vibrations, from starts that learned potentials proposed, and r²SCAN+rVV10, optB88-vdW and RPBE are single points on those structures. optB88-vdW is close kin to rev-vdW-DF2, so their agreement shows little, and RPBE has no dispersion, so it binds large fragments too weakly. A star marks what is adsorbed. Each fragment is alone in its cell on a clean face, where a film that grows is crowded and rough. Energies are electronic, with no zero-point energy unless they say so. The slab is Mo30Si24, with its lowest 21 atoms held, in a cell of 1.01 nm² by 22.5 Å, with a dipole correction. Its k-mesh is 2×2 shifted for structures and 3×3 for energies, which are extrapolated from a Gaussian smearing of 0.2 eV. Each energy had a search for lower electronic states. rev-vdW-DF2's also tested for a magnet, and the other methods have spin only where it found one. Free molecules and solids were relaxed in rev-vdW-DF2 too, in cells and meshes of their own, and each method has one cutoff for them and the slab. Atoms count as bonded within 1.22 times the sum of their covalent radii plus 0.1 Å, and hollows of different stacking aren't told apart. Wavenumbers are with the slab held still, so by the reduced mass the stretch of a bond to one of its atoms is too low, by up to about half where that atom is much the lighter.", "search": "The learned potential PET-MAD relaxed 32 starts, which were made by docking it at random sites. It then tried 16 changes to the lowest. Another learned potential relaxed 48 more starts. DFT relaxed 5 of the proposed structures.", "known_errors": ["Against 9 binding energies of H, O and small molecules on Ru, Rh and Ir, derived from measurements, the mean absolute error was 0.33 eV (29% of the mean size) in rev-vdW-DF2, 0.49 (43%) in r²SCAN+rVV10, 0.33 (29%) in optB88-vdW and 0.29 (25%) in RPBE. In rev-vdW-DF2, all of them were too strong. RPBE's error is mostly that of NH₃ and two alkanes, which it binds too weakly or not at all. In rev-vdW-DF2, 7 differences between them of over 0.2 eV (0.61 on average) were 25% off, and 100% had the right sign. So rev-vdW-DF2 missed our pass mark (0.2 eV and 25%, with differences under 50% off and 85% right in sign). Trends between faces are barely tested. No measured case had a halogen, a precursor or a large ligand, or was on Mo or a compound.", "A random 75 early fragments were searched again, about three times as hard and from another seed. In rev-vdW-DF2 that found a state over 0.1 eV lower (3% of a mean formation energy) in 6 of them, by at most 0.8 eV. The larger ones among them had had about 50 to 65 starts on PET-MAD, where later ones have 112."], "first_starts_that_became_something_else_on_PET-MAD": {"Br* + H*": 8}, "adsorption_energy_eV": {"reaction": "HBr(g) → HBr*", "rev-vdW-DF2": -0.31, "r²SCAN+rVV10": -0.31, "optB88-vdW": -0.34, "RPBE": 0.08, "range": "0.42 eV, 162% of their mean size (0.03 eV without RPBE)", "signs": "differ, but only by RPBE's"}, "desorption": {"about": "Whole, by detailed balance with an ideal gas, assuming that every collision sticks with no barrier, on 15 sites a nm². It may react sooner. The adsorbate's atoms vibrate harmonically on a rigid slab, with imaginary modes and those under 50 cm⁻¹ raised to that, which understates the entropy of what is loosely bound.", "°C": [200, 300, 400], "rev-vdW-DF2_zero_point_change_on_adsorbing_eV": -0.02, "free_energy_of_adsorption_at_10_Pa_eV": {"rev-vdW-DF2": [0.68, 0.89, 1.1], "r²SCAN+rVV10": [0.68, 0.89, 1.09], "optB88-vdW": [0.65, 0.85, 1.06]}, "log10_rate_constant_per_s": {"rev-vdW-DF2": [11.2, 11.7, 12.1], "r²SCAN+rVV10": [11.2, 11.7, 12.1], "optB88-vdW": [10.8, 11.4, 11.8], "range": [0.4, 0.3, 0.3]}, "unbound_at_this_structure_or_too_weakly_bound_for_a_rate_in": ["RPBE"]}, "in_rev-vdW-DF2": {"bonded": "no bond to the slab", "bonds_to_the_slab_Å": "none, and the nearest contact is 2.34 Å", "own_bonds_Å": {"Br1–H2": 1.56}, "bader_charge_e": -0.25, "bader_charges_e": {"Br1": -0.27, "H2": 0.02}, "work_function_eV": {"clean": 4.92, "with_it": 5.33}, "largest_move_of_a_slab_atom_Å": 0.04, "wavenumbers_cm-1": "10 16 29 304 575 1256", "poses_and_their_eV_above_it_on_the_structures_mesh": [["no bond to the slab", 0.0], ["Br to 1 Mo", 0.04], ["Br to 2 Mo", 0.06]], "structure_Å": "Br1 0.00 0.00 2.51; H2 0.00 -0.01 0.95"}, "run_times": ["a search for a fragment's poses with the learned potential PET-MAD (56 atoms): 167 s on 16 vCPUs (Intel Xeon).", "relaxations with a learned potential, and not DFT (56 atoms): 7 s on one shared H100.", "rev-vdW-DF2 relaxation of a slab, 6 runs (54 to 56 atoms): 20 to 211 s each on 16 vCPUs (AMD EPYC, Intel Xeon).", "rev-vdW-DF2 single point on a slab, with a search for lower electronic states, 4 runs (54 to 56 atoms): 14 to 299 s each on 16 vCPUs (AMD EPYC, Intel Xeon).", "r²SCAN+rVV10 single point on a slab, with a search for lower electronic states, 2 runs (54 to 56 atoms): 52 to 105 s each on 16 vCPUs (AMD EPYC, Intel Xeon).", "optB88-vdW single point on a slab, with a search for lower electronic states, 2 runs (54 to 56 atoms): 19 to 29 s each on 16 vCPUs (AMD EPYC).", "RPBE single point on a slab, with a search for lower electronic states, 2 runs (54 to 56 atoms): 15 to 16 s each on 16 vCPUs (AMD EPYC).", "rev-vdW-DF2 force constants of an adsorbate by finite differences in the DFT code (56 atoms): 105 s on 16 vCPUs (Intel Xeon)."]}